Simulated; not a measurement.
{"formula": "Y4Si2O7S3", "space_group": "I4_1/amd", "property": "spin–orbit splittings at the band edges", "method": {"name": "r²SCAN with spin–orbit coupling", "program": "dft", "known_error": "In our tests on 11 semiconductors with no atom heavier than tellurium, r²SCAN's split-off energies were typically 5% under the measured ones (in Carrier and Wei, arXiv:cond-mat/0403409), while its gaps are usually too narrow, and its spin splittings have had only one test against measurement (Sakano et al., arXiv:1205.3005)."}, "notes": ["The bands, and so the gap, were made self-consistent with spin–orbit coupling, with no atom moved.", "The crystal has an inversion, which with time reversal keeps every level twofold, so no band's spins are split.", "The remaining notes are on the crystal's structure and ground state.", "The gap in r²SCAN is typically 20 to 30% too narrow, by our tests."], "structure": {"origin_choice": 2, "cell": {"a": 11.674, "c": 13.638}, "sites": [["Y", "16g", 0.1718, 0.4218, 0.875], ["Y", "16h", 0, 0.0136, 0.3409], ["Si", "16h", 0, 0.1249, 0.0961], ["O", "8e", 0, 0.25, 0.1482], ["O", "16h", 0, 0.0178, 0.1738], ["O", "32i", 0.1224, 0.1089, 0.0415], ["S", "4a", 0, 0.75, 0.125], ["S", "4b", 0, 0.25, 0.375], ["S", "16f", 0.3535, 0, 0]], "relaxed_in": "r²SCAN", "starting_structure": "a measured one from the Crystallography Open Database"}, "values": {"r²SCAN_gap_without_the_coupling_eV": 2.97, "r²SCAN_gap_with_the_coupling_eV": 2.96, "valence_top_at": "Γ", "conduction_bottom_at": "Γ", "valence_spin_splitting_meV": 0, "valence_spin_splitting_coefficient_α_eV_Å": 0, "conduction_spin_splitting_meV": 0, "conduction_spin_splitting_coefficient_α_eV_Å": 0}, "measured": ["Measured: band gap 3.6 eV (approximate)."], "ground_state": {"method": "r²SCAN", "program": "dft", "energy_above_hull_meV_per_atom": 0, "magnetic_order": "none"}, "notes_on_the_results": {"notes": ["Without the coupling, the valence edge at Γ has three levels within 139 meV. With it, the second pair of levels there lies 118 meV lower than the first, and the third 138 meV lower. The closest fit to one threefold level has a split-off energy of under 1 meV. That doesn't count as a value, since unrelated levels can fit so small an energy by chance.", "Without the coupling, the conduction edge isn't a threefold level that lies clear of the other bands, so it gets no split-off energy."]}, "run_times": {"this_property": ["r²SCAN+SOC single point with band energies (64 atoms, 16 k-points, with a search for the band edges over many further k-points): 68 s on 16 vCPUs (AMD EPYC)."]}}